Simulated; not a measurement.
{"formula": "SrFeOSe", "space_group": "Pnma", "property": "orbital make-up of the electronic states", "method": {"name": "r²SCAN, with Löwdin's projections of the states", "program": "our DFT code", "known_error": "In our tests on 61 crystals, our DFT code and VASP agreed within 0.05 eV on a centre and 1 point on a share nine times in ten, but another choice of orbitals often changes a share by 10 to 60% of itself, and typically moves a centre by 0.1 eV, or by 0.3 for an early metal's d and 0.7 for a metal's p."}, "notes": ["Our DFT code projects the states on free atoms' orbitals, made orthogonal by Löwdin's method, and our own script averages over energy, so counts and shares are approximate.", "A shell's centre is the mean energy of the middle 80% of its filled states, over all its element's atoms, and its marks are the means around their 10% and 90% points. Its count includes its share of the bonds, so a formally empty shell has one too.", "What a shell has below the lowest energy that is counted, as in the 2s bands of N, O and F, is left out, so its count can be short.", "Energies are from the valence-band top, and states are counted down to −12 eV. A shell may have gaps between its marks, so its centre is a mean and needn't be a level. Weight in a distant band can pull a mark far out, and the centre too.", "The shares of the highest filled and the lowest empty state are means over any states that are degenerate with them. Those within 0.3 eV can differ, since a flatter band nearby can outweigh that state.", "The rest of the states lies in shells that aren't named, such as most elements' outer s, or in no orbital, as between the atoms. Most metals' empty p shells aren't projected on, so their neighbours' counts and shares take in part of that weight.", "The empty d shell of Sr is projected on for the shares, and not for the counts.", "The d shell of Sr is wide enough to take in part of the neighbours' states, so its weight in the filled states can be too high.", "These states are calculated without spin–orbit coupling, which would split Se 4p.", "The remaining notes are on the crystal's structure and ground state.", "r²SCAN can choose the wrong magnetic order, or give one to a crystal that really has none.", "r²SCAN puts the magnetic metals Cr, Fe and Co too low in energy beside many of their compounds, so this crystal's energy above the hull may be too high."], "caution": "The crystal's structure or ground state is in some doubt; see the notes after the results.", "values": {"filled_shells": {"Fe 3d": {"electrons_per_atom": 6.3, "centre_eV": -2.94, "lower_mark_eV": -5.6, "upper_mark_eV": -0.3}, "O 2p": {"electrons_per_atom": 5.2, "centre_eV": -4.7, "lower_mark_eV": -6.3, "upper_mark_eV": -2.2}, "Se 4p": {"electrons_per_atom": 5.2, "centre_eV": -3.07, "lower_mark_eV": -4.6, "upper_mark_eV": -1.5}}, "shares_within_0.3_eV_of_the_valence_band_top_percent": {"Fe 3d": 87, "Se 4p": 5, "Sr 4d": 3, "O 2p": 2, "the rest": 4}, "shares_within_0.3_eV_of_the_conduction_band_bottom_percent": {"Fe 3d": 70, "Sr 4d": 12, "O 2p": 7, "Se 4p": 3, "the rest": 8}, "shares_of_the_highest_filled_state_percent": {"Fe 3d": 81, "Se 4p": 9, "O 2p": 3, "Sr 4d": 3, "the rest": 4}, "shares_of_the_lowest_empty_state_percent": {"Fe 3d": 47, "Sr 4d": 40, "O 2p": 6, "Se 4p": 1, "the rest": 5}}, "structure": {"cell": {"a": 6.147, "b": 4.152, "c": 13.07}, "sites": [["Sr", "4c", 0.2445, 0.25, 0.0878], ["Fe", "4c", 0.1358, 0.25, 0.7974], ["O", "4c", 0.3293, 0.25, 0.6849], ["Se", "4c", 0.2438, 0.25, 0.401]], "relaxed_in": "r²SCAN", "starting_structure": "a calculated one from the Open Quantum Materials Database"}, "ground_state": {"method": "r²SCAN", "program": "our DFT code", "energy_above_hull_meV_per_atom": 77, "magnetic_order": "antiferromagnetic"}, "notes_on_the_results": {"notes": ["The remaining notes are on the crystal's structure and ground state.", "Without a U, the gap in r²SCAN of a compound with moments on an open d shell can be several times too narrow."]}, "run_times": {"this_property": ["Our DFT code, r²SCAN single point with density of states, 2 runs (16 atoms, 72 k-points, 630-point k-mesh for the density of states, spin-polarised): 2.1 to 3.5 min each on 16 vCPUs.", "Of these, the runs added for the analysis of the shells (methods run: r²SCAN) used 56 vCPU-minutes.", "Of these, the runs added for the analysis of the band edges (methods run: r²SCAN) used 34 vCPU-minutes.", "A calculation may also rest on runs that weren't added for it."]}}